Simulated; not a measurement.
{"formula": "Tl2Ra3O6", "space_group": "I4/mmm", "property": "electric field gradients and quadrupole couplings", "method": {"name": "r²SCAN", "program": "dft", "known_error": "In our tests on 74 crystals, 83 quadrupole couplings of various elements lay typically 10% from the measured ones, and within 25% four times in five, though small ones can be far off."}, "notes": ["The gradients are for atoms at rest. Vzz is the tensor's principal value of largest size. A coupling is the size of eQVzz/h, for the isotope's tabulated quadrupole moment Q (Stone, IAEA, INDC(NDS)-0833, 2021). A site's number counts its element's sites in the structure's order.", "Spin–orbit coupling is left out, which can move the gradients at and beside Tl. In our tests it moved some heavy elements' by next to nothing, and Bi's in Bi₂Se₃ by over half.", "The remaining notes are on the crystal's structure and ground state.", "Nearly all the compounds of Ra from which the hull is built are copies of like elements' compounds, so a missing competing phase is likelier than usual."], "caution": "The crystal's structure or ground state is in some doubt; see the notes after the results.", "values": {"sites": {"Tl": {"Vzz_1e21_V_per_m2": 3.98, "asymmetry": 0.0}, "Ra1": {"Vzz_1e21_V_per_m2": -27.2, "asymmetry": 0.0}, "Ra2": {"Vzz_1e21_V_per_m2": -19.9, "asymmetry": 0.0}, "O1": {"Vzz_1e21_V_per_m2": 6.89, "asymmetry": 0.0, "Vzz_axis": "along c (towards a neighbouring Tl)", "isotope": "17O", "quadrupole_coupling_size_MHz": 4.26, "highest_NQR_line_MHz": 1.28}, "O2": {"Vzz_1e21_V_per_m2": 13.5, "asymmetry": 0.2, "Vzz_axis": "at right angles to c (towards a neighbouring Tl)", "isotope": "17O", "quadrupole_coupling_size_MHz": 8.35, "highest_NQR_line_MHz": 2.48}}}, "structure": {"cell": {"a": 4.387, "c": 22.242}, "sites": [["Tl", "4e", 0, 0, 0.3981], ["Ra", "2a", 0, 0, 0], ["Ra", "4e", 0, 0, 0.1819], ["O", "4e", 0, 0, 0.3005], ["O", "8g", 0, 0.5, 0.0842]], "relaxed_in": "r²SCAN", "starting_structure": "a guess, made by putting other elements into another crystal's structure, with its cell estimated from like compounds, by learned potentials and a fit to DFT's volumes"}, "ground_state": {"method": "r²SCAN", "program": "dft", "energy_above_hull_meV_per_atom": 0, "magnetic_order": "none"}, "notes_on_the_results": {"notes": ["By Löwdin's projections, O1's p orbital along the axis of Vzz holds 1.52 electrons, and the two across it 1.72 each on average; O2's p orbital along the axis of Vzz holds 1.42 electrons, and the two across it 1.76 each on average. These counts move charge from anions to cations, so they compare only between sites with like neighbours, and to about 0.03 electron. In our tests such counts followed large changes of a gradient, but not always those of about 10%.", "At Tl, Ra1 and Ra2, a coarser mesh of k-points may change the gradient by up to a quarter, or by 0.04 × 10²¹ V/m² where it is small.", "We haven't compared a gradient at Tl, Ra1 and Ra2 with measurement, so the known error doesn't cover it.", "The remaining notes are on the crystal's structure and ground state.", "The ground state's bands, in r²SCAN, touch or overlap only slightly, and that functional can close a real gap."]}, "run_times": {"this_property": ["r²SCAN single point with electric field gradients (11 atoms, 800 k-points): 17 s on 16 vCPUs (Intel Xeon).", "r²SCAN single point with electric field gradients (11 atoms, 512 k-points): 45 s on 4 vCPUs (Intel Xeon).", "r²SCAN single point (11 atoms, 512 k-points): 58 s on 4 vCPUs (Intel Xeon).", "Together these used 11 vCPU-minutes."]}}